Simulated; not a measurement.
{"formula": "SrCeAg2Br8", "space_group": "P-1", "property": "spin–orbit splittings at the band edges", "method": {"name": "r²SCAN with spin–orbit coupling", "program": "dft", "known_error": "In our tests on 11 semiconductors with no atom heavier than tellurium, r²SCAN's split-off energies were typically 5% under the measured ones (in Carrier and Wei, arXiv:cond-mat/0403409), while its gaps are usually too narrow, and its spin splittings have had only one test against measurement (Sakano et al., arXiv:1205.3005)."}, "notes": ["The bands, and so the gap, were made self-consistent with spin–orbit coupling, with no atom moved.", "The crystal has an inversion, which with time reversal keeps every level twofold, so no band's spins are split.", "Coordinates of k are in the reciprocal axes of the conventional cell.", "The remaining notes are on the crystal's structure and ground state.", "r²SCAN leaves the 4f electron of trivalent Ce at the Fermi level, which can make an insulator a metal. A partly filled 4f shell has several states in r²SCAN, and a calculation can end in one that is up to 0.1 eV per atom above the lowest.", "r²SCAN+rVV10 puts Cu's and Ag's filled d levels too high, so such a compound's gap is typically 1 to 2 eV too narrow, and can close."], "caution": "The crystal's structure or ground state is in some doubt; see the notes after the results.", "structure": {"cell": {"a": 6.736, "b": 6.874, "c": 8.922, "alpha": 109.04, "beta": 89.92, "gamma": 101.57}, "sites": [["Ag", "2i", 0.5105, 0.7093, 0.192], ["Sr", "1a", 0, 0, 0], ["Ce", "1b", 0, 0, 0.5], ["Br", "2i", 0.0848, 0.7251, 0.201], ["Br", "2i", 0.1272, 0.7671, 0.6705], ["Br", "2i", 0.3848, 0.2418, 0.5167], ["Br", "2i", 0.4227, 0.262, 0.0875]], "relaxed_in": "r²SCAN+rVV10", "starting_structure": "a calculated one from the Alexandria database"}, "values": {"r²SCAN_gap_without_the_coupling_eV": 0.42, "r²SCAN_gap_with_the_coupling_eV": 0.35, "valence_top_at": "near k = (0.46, −0.37, 0.5)", "conduction_bottom_at": "zone-boundary point k = (0, 0.5, −0.5)", "valence_spin_splitting_meV": 0, "valence_spin_splitting_coefficient_α_eV_Å": 0, "conduction_spin_splitting_meV": 0, "conduction_spin_splitting_coefficient_α_eV_Å": 0}, "ground_state": {"method": "r²SCAN+rVV10", "program": "dft", "energy_above_hull_meV_per_atom": 55, "magnetic_order": "none"}, "notes_on_the_results": {"notes": ["Without the coupling, the conduction edge at the zone-boundary point k = (0, 0.5, 0) has three levels within 161 meV. With it, the second pair of levels there lies 138 meV higher than the first, and the third 272 meV higher. The closest fit to one threefold level has a split-off energy of 171 meV, with the reverse of the coupling's sign in p orbitals. That doesn't count as a value, since they may be unrelated f levels of Ce.", "Without the coupling, the valence edge isn't a threefold level that lies clear of the other bands, so it gets no split-off energy.", "The remaining notes are on the crystal's structure and ground state.", "Its Ce comes out tetravalent, with no moment, which is doubtful in a compound without N, O, F or Cl: in our tests Ce was trivalent in all 30 such compounds that had a gap and a measured structure, though most of their formulas ask for that. So the real crystal, if it exists, may have moments on Ce, and then a narrower gap or none, whatever the method's usual error."]}, "run_times": {"this_property": ["r²SCAN single point (12 atoms, 24 k-points): 23 s on 4 vCPUs (Intel Xeon).", "r²SCAN single point (12 atoms, 120 k-points): 12 s on 16 vCPUs (Intel Xeon).", "r²SCAN single point with band energies, 2 runs (12 atoms, 72 k-points): 19 s (bands at 47 k-points) and 25 s (bands at 196 k-points) on 16 vCPUs (Intel Xeon).", "r²SCAN+SOC single point with band energies (12 atoms, 48 k-points, with a search for the band edges over many further k-points): 31 s on 16 vCPUs (Intel Xeon).", "Together these used 25 vCPU-minutes."]}}